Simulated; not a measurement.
{"formula": "LiAlH4", "space_group": "P2_1/c", "property": "band gap", "method": {"name": "HSE06, without phonons or spin–orbit coupling, but for the values that name the coupling", "program": "dft"}, "notes": ["HSE06's band edges were sought on its k-mesh, at points where the ground state's bands lie at or near their edges, and where its own levels pointed to a narrower gap. So a place that symmetry doesn't fix is usually taken from those bands, and is only rough.", "Coordinates of k are in the reciprocal axes of the conventional cell.", "The remaining notes are on the crystal's structure and ground state.", "A real form can lie above another if it is made at high pressure or temperature. DFT can also misrank two forms, as r²SCAN puts rutile above anatase, and hcp Co above bcc."], "caution": "The crystal's structure or ground state is in some doubt; see the notes after the results.", "values": {"band_gap_eV": 5.73, "gap_type": "indirect", "valence_top_at": "near k = (0.21, 0, −0.08)", "conduction_bottom_at": "zone-boundary point k = (0.5, 0.5, 0)", "least_direct_gap_eV": 6.05, "least_direct_gap_at": "zone-boundary point k = (0.5, 0, 0)", "band_gap_with_spin_orbit_eV": 5.73}, "structure": {"cell": {"a": 4.81, "b": 7.787, "c": 7.768, "beta": 112.1}, "sites": [["Li", "4e", 0.0745, 0.0357, 0.3263], ["Al", "4e", 0.3586, 0.7017, 0.5684], ["H", "4e", 0.1424, 0.6287, 0.0222], ["H", "4e", 0.2571, 0.5817, 0.3857], ["H", "4e", 0.2982, 0.2365, 0.373], ["H", "4e", 0.3217, 0.599, 0.7391]], "relaxed_in": "r²SCAN", "starting_structure": "a measured one, of the deuterated compound, from the Crystallography Open Database"}, "ground_state": {"method": "r²SCAN", "program": "dft", "energy_above_hull_meV_per_atom": 28, "band_gap_eV": 5.14, "magnetic_order": "none"}, "notes_on_the_results": {"notes": ["Spin–orbit coupling doesn't change the gap in r²SCAN on this structure, and so is taken not to change HSE06's.", "The remaining notes are on the crystal's structure and ground state.", "The crystal lies 28 meV per atom above another structure of this formula, one from our own calculations in space group P2_1/c too but with its atoms arranged differently."], "on_the_method": {"known_error": "In our tests on crystals other than halides to which it gave 4 to 6 eV, HSE06 missed 14 measured band gaps by 0.4 eV on average, nearly always too narrow, and 28 edges of absorption by as much, either way."}}, "run_times": {"this_property": ["HSE06 single point with band energies (24 atoms, 24 k-points, bands at 5 k-points): 11 s on 16 vCPUs (AMD EPYC).", "r²SCAN+SOC single point with band energies (24 atoms, 45 k-points, with a search for the band edges over many further k-points): 8 s on 16 vCPUs (AMD EPYC).", "Together these used 5.1 vCPU-minutes.", "Of these, the runs added for a study of the band edges with spin–orbit coupling (methods run: r²SCAN+SOC) used 2.1 vCPU-minutes.", "A calculation may also rest on runs that weren't added for it."]}}